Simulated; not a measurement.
{"formula": "Ba3InSe4Br", "space_group": "I4/mcm", "property": "relaxed structure and formation energy", "method": {"name": "r²SCAN+rVV10", "program": "dft", "known_error": "On compounds with a large volume per atom in our tests, it missed measured formation enthalpies by 0.06 eV per atom and volumes by 1.7% on average. Its competing phases and elements may have used one too. Put on one zero, their energies agreed within 0.13 meV per atom in nine of ten, but about one magnetic run in fifty ended in another state."}, "notes": ["A learned potential took the relaxation's first steps, and DFT finished it. No distortion of lower symmetry was looked for, except any that an order of spins or orbitals brings, so the crystal may be unstable against one.", "The hull is built from a list of measured and predicted phases of these elements, in the same method. Most of those were relaxed by a learned potential and then loosely by DFT, which in a few left the potential's cell as it was.", "A label such as Ba1 counts that element's sites, in the structure's order.", "The formation energy is relative to bcc Ba, fcc In, trigonal Se and solid Br₂.", "Our list of phases has no other structure of this formula, so none was compared.", "The gap in r²SCAN+rVV10 is typically 20 to 30% too narrow, by our tests."], "values": {"formation_energy_eV_per_atom": -1.987, "energy_above_hull_meV_per_atom": 0, "cohesive_energy_eV_per_atom": 4.39, "band_gap_eV": 2.67, "gap_is_direct": false, "least_direct_gap_eV": 2.8, "density_g_per_cm3": 5.45, "volume_Å3_per_atom": 31.25, "magnetic_order": "none", "dimensions_of_bonding": 3, "is_polar": false, "nearest_neighbours_Å": {"In–Se": 2.55, "Ba–Se": 3.14, "Ba–Br": 3.3}, "neighbours": {"Ba1": "8 Se at 3.63 Å and 2 Br at 3.75 Å", "Ba2": "6 Se (2 at 3.14 and 4 at 3.44 Å) and 2 Br at 3.30 Å", "In": "4 Se at 2.55 Å [InSe₄ tetrahedron, angles 101 to 114°]", "Se": "1 In at 2.55 Å and 5 Ba (1 at 3.14, 2 at 3.44 and 2 at 3.63 Å)", "Br": "6 Ba (4 at 3.30 and 2 at 3.75 Å)"}, "shortest_distances_of_other_pairs_Å": {"Ba–Ba": 3.69}, "lowest_mixture_of_other_formulas": [{"formula": "Ba2In2Se5", "space_group": "Pbca", "share_of_atoms": 0.5, "formation_energy_eV_per_atom": -1.519, "structure_is_from": "the Materials Project"}, {"formula": "BaSe", "space_group": "Fm-3m", "share_of_atoms": 0.333, "formation_energy_eV_per_atom": -2.395, "structure_is_from": "the Materials Project"}, {"formula": "BaBr2", "space_group": "Pnma", "share_of_atoms": 0.167, "formation_energy_eV_per_atom": -2.556, "structure_is_from": "the Materials Project"}], "energy_above_that_mixture_meV_per_atom": -3}, "structure": {"cell": {"a": 8.663, "c": 14.992}, "sites": [["Ba", "4a", 0, 0, 0.25], ["Ba", "8h", 0.1506, 0.6506, 0], ["In", "4b", 0, 0.5, 0.25], ["Se", "16l", 0.1614, 0.6614, 0.3578], ["Br", "4c", 0, 0, 0]], "relaxed_in": "r²SCAN+rVV10", "before_relaxation": {"source": "a calculated one from the Open Quantum Materials Database", "space_group": "I4/mcm", "cell": {"a": 8.792, "c": 15.137}, "sites": [["Ba", "4a", 0, 0, 0.25], ["Ba", "8h", 0.1516, 0.6516, 0], ["In", "4b", 0, 0.5, 0.25], ["Se", "16l", 0.1603, 0.6603, 0.3583], ["Br", "4c", 0, 0, 0]]}}, "notes_on_the_results": {"notes": ["Through its 8 Se and 2 Br, Ba1 shares faces with 8 Ba, edges with 4 Ba and 4 In, and corners with 10 Ba. Through its 6 Se and 2 Br, Ba2 shares faces with 9 Ba, edges with 2 In, and corners with 6 Ba and 2 In. Through its 4 Se, In shares edges with 8 Ba, and corners with 4 Ba.", "No moments survive from a start with parallel spins.", "The band gap is indirect, from Γ to the zone-boundary point k = (0, 0, 1). The least direct gap lies at the zone-boundary point k = (0, 0, 1). Here k is in the reciprocal axes of the conventional cell."]}, "run_times": {"relaxation_and_ground_state": ["r²SCAN+rVV10 single point, 2 runs (18 atoms): 25 s (16 k-points, spin-polarised) and 25 s (75 k-points) on 4 vCPUs (AMD EPYC).", "r²SCAN+rVV10 relaxation (18 atoms, 16 k-points, 5 steps): 11 s on 16 vCPUs (AMD EPYC).", "r²SCAN+rVV10 single point with band energies, 2 runs (18 atoms, 16 k-points): 8 s (bands at 13 k-points) and 20 s (bands at 37 k-points) on 16 vCPUs (AMD EPYC).", "r²SCAN+rVV10 single point with band energies (18 atoms, 16 k-points, bands at 6 k-points): 17 s on 4 vCPUs (AMD EPYC).", "Together these used 15 vCPU-minutes."]}}